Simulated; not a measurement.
{"formula": "CsInO2", "space_group": "I-42d", "property": "spin–orbit splittings at the band edges", "method": {"name": "r²SCAN with spin–orbit coupling", "program": "dft", "known_error": "In our tests on 11 semiconductors with no atom heavier than tellurium, r²SCAN's split-off energies were typically 5% under the measured ones (in Carrier and Wei, arXiv:cond-mat/0403409), while its gaps are usually too narrow, and its spin splittings have had only one test against measurement (Sakano et al., arXiv:1205.3005)."}, "notes": ["The bands, and so the gap, were made self-consistent with spin–orbit coupling, with no atom moved.", "The remaining notes are on the crystal's structure and ground state.", "The gap of an oxide of Zn, Cd, In or tetravalent Sn in r²SCAN is often half the real one."], "values": {"r²SCAN_gap_without_the_coupling_eV": 2.48, "r²SCAN_gap_with_the_coupling_eV": 2.48, "valence_top_at": "Γ", "conduction_bottom_at": "Γ", "valence_spin_splitting_meV": 0, "valence_spin_splitting_coefficient_α_eV_Å": "under 0.05", "conduction_spin_splitting_meV": 0, "conduction_spin_splitting_coefficient_α_eV_Å": "under 0.05"}, "structure": {"cell": {"a": 6.335, "c": 8.382}, "sites": [["Cs", "4a", 0, 0, 0], ["In", "4b", 0, 0, 0.5], ["O", "8d", 0.374, 0.25, 0.125]], "relaxed_in": "r²SCAN", "starting_structure": "a calculated one from the Alexandria database"}, "ground_state": {"method": "r²SCAN", "program": "dft", "energy_above_hull_meV_per_atom": 2, "magnetic_order": "none"}, "notes_on_the_results": {"notes": ["Without the coupling, neither edge is a threefold level that lies clear of the other bands, so no split-off energy is given.", "Spins at the valence edge: the band's two branches lie within 1 meV of each other. Near Γ they have no splitting that is linear in k, or one with a coefficient under 0.05 eV Å. The fit gives about 0.018, which is too small to be resolved here.", "Spins at the conduction edge: the band's two branches lie within 1 meV of each other. Near Γ they have no splitting that is linear in k, or one with a coefficient under 0.05 eV Å."]}, "run_times": {"this_property": ["r²SCAN+SOC single point with band energies (8 atoms, 75 k-points, with a search for the band edges over many further k-points): 17 s on 16 vCPUs (Intel Xeon)."]}}